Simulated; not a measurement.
{"formula": "TlI", "space_group": "Pm-3m", "property": "orbital make-up of the electronic states", "method": {"name": "r²SCAN+rVV10, with Löwdin's projections of the states", "program": "our DFT code", "known_error": "In our tests on 61 crystals, our DFT code and VASP agreed within 0.05 eV on a centre and 1 point on a share nine times in ten, but another choice of orbitals often changes a share by 10 to 60% of itself, and typically moves a centre by 0.1 eV, or by 0.3 for an early metal's d and 0.7 for a metal's p."}, "notes": ["Our DFT code projects the states on free atoms' orbitals, made orthogonal by Löwdin's method, and our own script averages over energy, so counts and shares are approximate.", "A shell's centre is the mean energy of the middle 80% of its filled states, over all its element's atoms, and its marks are the means around their 10% and 90% points. Its count includes its share of the bonds, so a formally empty shell has one too.", "Energies are from the valence-band top, and states are counted down to −17 eV. A shell may have gaps between its marks, so its centre is a mean and needn't be a level. Weight in a distant band can pull a mark far out, and the centre too.", "The shares of the highest filled and the lowest empty state are means over any states that are degenerate with them. Those within 0.3 eV can differ, since a flatter band nearby can outweigh that state.", "The rest of the states lies in shells that aren't named, such as most elements' outer s, or in no orbital, as between the atoms.", "These states are calculated without spin–orbit coupling, which would split I 5p and Tl 6p.", "The remaining notes are on the crystal's structure and ground state.", "A real form can lie above another if it is made at high pressure or temperature. DFT can also misrank two forms, as r²SCAN puts rutile above anatase, and hcp Co above bcc.", "Without spin–orbit coupling, the gap in r²SCAN+rVV10 of a halide of Tl or Pb is typically about 10% too narrow.", "With spin–orbit coupling a gap in r²SCAN+rVV10 is usually too narrow, so it needn't be nearer the real one than the gap without."], "values": {"filled_shells": {"Tl 6s": {"electrons_per_atom": 1.9, "centre_eV": -4.2, "lower_mark_eV": -5.3, "upper_mark_eV": -0.8}, "Tl 6p": {"electrons_per_atom": 0.9, "centre_eV": null, "lower_mark_eV": null, "upper_mark_eV": -1.0}, "I 5p": {"electrons_per_atom": 5.2, "centre_eV": -1.34, "lower_mark_eV": -3.2, "upper_mark_eV": -0.4}}, "shares_within_0.3_eV_of_the_valence_band_top_percent": {"I 5p": 79, "Tl 6s": 19, "Tl 6p": 2, "the rest": 1}, "shares_within_0.3_eV_of_the_conduction_band_bottom_percent": {"Tl 6p": 95, "I 5p": 2, "the rest": 2}, "shares_of_the_highest_filled_state_percent": {"I 5p": 83, "Tl 6s": 16}, "shares_of_the_lowest_empty_state_percent": {"Tl 6p": 98, "the rest": 2}}, "structure": {"cell": {"a": 4.186}, "sites": [["Tl", "1a", 0, 0, 0], ["I", "1b", 0.5, 0.5, 0.5]], "relaxed_in": "r²SCAN+rVV10", "starting_structure": "a calculated one from the Materials Project"}, "ground_state": {"method": "r²SCAN+rVV10", "program": "our DFT code", "energy_above_hull_meV_per_atom": 9, "magnetic_order": "none"}, "notes_on_the_results": {"notes": ["Part of Tl 6p lies far down, among the s bands, which pull its lower mark down to −11.8 eV, and can pull its centre too, which comes out at −3.71 eV, so neither is given as a value.", "The remaining notes are on the crystal's structure and ground state.", "The crystal lies 9 meV per atom above another structure of this formula, a measured one (COD 9008981) in space group Cmcm."]}, "run_times": {"this_property": ["Our DFT code, r²SCAN+rVV10 single point with density of states (2 atoms, 6×6×6 k-mesh, 13×13×13 k-mesh for the density of states): 5 s on 4 vCPUs (AMD EPYC)."]}}